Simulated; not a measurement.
{"film": "RhAl", "face": "RhAl(110)", "precursor": "Rh(CH2CHCH2)(CO)2", "co_reactants": ["Al(N(CH3)2)3", "H2"], "about": "A calculated cycle of thermal atomic layer deposition (ALD), in growth on one face of the film itself, so it says nothing of nucleation on another material. Its values are calculated, and use a measurement only where they say so. The precursor and the process may never have been tried, and volatility wasn't calculated. * marks an adsorbed species, (g) a gas and (s) a solid. Formulas show which atoms are joined, and no multiple bonds.", "caveat": "In rev-vdW-DF2's tests of this slab with Cl, CO and an adatom, a finer k-mesh than the energies' moved an energy of adsorption by up to 0.04 eV (2.3%), a wider cell (where the site was the same) by 0.009 eV (0.5%), and more held layers by 0.06 eV (3.7%), where the percentages are of those energies' mean size.", "series": ["Thermal ALD on RhAl(110) with Al(N(CH3)2)3 and then H2, in which the metal's precursor changes", "Thermal ALD on RhAl(110) from Rh(CH2CHCH2)(CO)2, in which the co-reactant changes", "Thermal ALD from Rh(CH2CHCH2)(CO)2 and Al(N(CH3)2)3 and then H2, in which the film or its face changes"], "conditions": "Rh(CH2CHCH2)(CO)2 at 10 Pa for 2 s, then Al(N(CH3)2)3 at 100 Pa for 10 s, then H2 at 100 Pa for 10 s, each followed by 5 s in vacuum. Single Al(N(CH3)2)3 units are in equilibrium with larger molecules, which are taken to land as such units with no barrier.", "method": {"slab": "The slab was cut from the crystal at rev-vdW-DF2's lattice (a = 2.990 Å), and is 6.4 Å thick, with its lowest 50% of atoms held and Al and Rh outermost. In rev-vdW-DF2 it had the lowest surface energy of 8 endings of 5 low-index faces that aren't polar, each in its smallest cell, at chemical potentials midway between those of the film's equilibria with its two neighbouring solids.", "dft": "Plane-wave PAW DFT in our DFT code. Each adsorbed fragment and each step was calculated alone on a slab about 11 to 14 Å wide. Learned potentials proposed poses and paths, and rev-vdW-DF2 gave the structures and the adsorbates' harmonic vibrations. r²SCAN+rVV10, optB88-vdW and RPBE are single points on those. optB88-vdW is close kin to rev-vdW-DF2, so their agreement shows little. RPBE has no dispersion, and can leave a molecule unbound on those structures, which acts as a false barrier to its landing, so its kinetics means little for bulky precursors.", "network": "The steps were listed by rule: the loss of each ligand, the scissions of small fragments, chosen transfers of H and of ligands, and the ways to volatile products. A step outside that list may be faster. A metal complex or silane that any of our cycles doses is taken only in the pose in which it lands, even where a step makes it on the face. Some have a form that is lower by 0.2 to about 2 eV, so such a step can be far too slow. A larger ligand breaks down only by the one or two routes that a rough search with the learned potential PET-MAD found easiest, and takes H in one order. That choice matters: for one Ru precursor, adding other cycles' carbon fragments cut the growth 7 to 600 times, and the precursor's own deposition thousands of times. The co-reactant by itself runs on all this cycle's steps, which depend on the precursor's ligands, so its own deposit, and whether growth counts as self-limited, can differ greatly between cycles on one face.", "rates": "Harmonic transition-state theory, on the adsorbates' own modes less a saddle's lowest, with those under 50 cm⁻¹ raised to that, and ideal gases with their full entropy. There's no tunnelling, and equivalent paths count once. Diffusion and a molecule's landing in its adsorbed state are assumed to have no barrier. An atom joins or leaves a solid, with no barrier, as a bare adatom. On a flat face a lone one usually lies well above the solid, so the last ligand may leave more easily at a real step or island. A metal atom can also do so with one of the face's O, as at a kink, and in a further run with one halogen. Either can give etching, which may or may not be real. Where DFT's layers of a compound film's own elements, or of Al or Zn, gather into islands, atoms also pass straight between those and the solids, which can speed etching as well as growth, though a step's values are a lone adatom's. Other atoms first have to leave theirs.", "simulation": "Our own mean-field rate equations, with 15 sites a nm² and nothing fitted to measurements, ran from the clean face for up to 100 cycles. Residues can go on building up for thousands, so even a growth that isn't marked as still changing may later fall, or stop. By-products never return, one with a metal, Si or B but no C or H leaves no faster than its vapour pressure in that functional allows (where it isn't also a reactant, and the calculated solids and 100 Pa of O2 can make it up; RPBE's is often many powers of ten above the others', and can give false etching), and the face keeps its structure. In a cycle, residues stay on top and block the face, and a solid that their chemical potentials favour is only noted. The precursor was also run by itself, on the steps that all its cycles on this face share, and once more with its metal's carbides, nitrides, oxides and phosphides free to grow and one atomic layer of the film within reach. Any carbon of its own can also become graphite, with no barrier, in a third such run, and in no other. In those three its own O, and its N except on a nitride, are crowded as its other fragments are. No other solid has a surface of its own, so the model can miss the growth of an oxide that ends a real window. The cycles ended sooner only where they repeated exactly, or were very slow to integrate. Any others are marked as still changing if their deposit varied by over 5% plus 0.005 atoms a nm² in the last 30, unless they swing. A swing's mean can depend on the time steps. The metal and each calculated compound of the film's two elements can grow, with no barrier to nucleation or to mixing, though a bare metal atom reaches a compound only through its pure solid, and one atomic layer of the earlier film can react in each cycle, or in the whole of a reactant's run by itself. Many windows rest on that depth. Bare foreign adatoms that are under 1e-20 a site name no solid, unless the face also holds islands of them, or bare carbon chains.", "crowding": "A fragment's binding weakens as in DFT's layers of it, or of one with the same two or more atoms other than H, and steeply beyond the densest, which a small cell can make too sharp for a large ligand. Any other, and NH3, is raised by the layer's spreading pressure times its van der Waals footprint, and if it's volatile by at most its binding. Any attraction in DFT's layers is left out, unless single atoms gather into islands. A gas with a calculated vapour pressure counts as volatile above 1e-4 Pa, a sharp switch that can itself start or stop the growth. Only this cycle's own layers lend their curves, so another cycle on this face may crowd the same fragment differently. A molecule that may lie on top of the layer takes almost no room, so one that evaporates slowly can pile up past a layer. A metal complex's saddle is raised as its reactants are, and any other by the mean of its two sides. There are no hydrogen bonds between unlike species, so NH3 and H2O are hindered too much. In 5678 of our rev-vdW-DF2 calculations of a fragment or a saddle in a layer of another, made after this rule was chosen, the mean rise was 0.52 eV, and 0.80 eV by this rule, whose mean error was 0.50 eV (77% of the rises' mean size). 40% of those layers were of O, CO, Cl or F, and 75% on pure metals. A full layer can jam, since a step's products need their whole size in it, which can give a false lack of growth. Growth can be very sensitive to those sizes: making one residue 7% smaller cut one cycle's a hundredfold, and giving fragments that differ only in H their own sizes, in place of one, moved some onsets by over 200 K, in several functionals alike. The model also assumes that H crowds only H, that bare metal atoms crowd only each other, that a co-reactant's own O, N, halogen, Si, B, Al or Zn species crowd only each other (but for O beside a halide or oxide precursor), and that all the rest crowd each other. In DFT's layers those groups do crowd each other. The assumption stands in for a real layer's defects and for reactions on top of it, so the groups' amounts can add up to more than a real face holds. One further run has a single group. Where a layer was calculated in two cells, and its lone fragment binds more strongly in the wider one than in the narrower, that gain is left out, as is any smaller repulsion."}, "checks_against_measurements": ["This model missed our pass mark against published processes (70% of each outcome right, and temperatures within 50 K, better than guessing their median and 75% in order). So did an earlier version, whose cases guided its changes. It ran at its own doses, on flat faces, and is fitted to no case, but wasn't built blind to any. Growth counted, self-limited or not, at any temperature that the paper tried, unless one foreign solid stayed favoured. The figures are rev-vdW-DF2's. Its new cases are too few for a pass. Of 6 processes that grew the metal, it grew it in 3, but all of those are just old cases with one more dose. In 6 that grew an oxide or a nitride, it grew no metal, but nothing else either. For 7 precursors, its temperatures of decomposition were a mean 219 K from the published ones (42% of the absolute temperature; +162 K with its sign), or 120 K (23%; +40 K) if their carbon can become graphite, against 85 K for guessing their median. Many of the published ones are only upper bounds, and one is disputed. On the old cases, which are no test of the changes, it grew the metal in 19 of the 24 that did (RPBE in 4, and rev-vdW-DF2 in 2 if every adsorbate crowds every other), and wrongly in 3 of the 11 that didn't. It was off by 78 K (16%; +58 K) in 18 lowest reported temperatures of growth, against 47 K for guessing, and by 267 K (50%; +255 K) in 8 of decomposition, or 126 K (24%; +37 K) with graphite, against 86 K. Temperatures outside 50 to 650 °C count as those ends, and without graphite 9 of the 15 precursors didn't decompose below 650 °C. Most of the processes that grew the metal burn the ligands of Ru, Rh or Ir, and none confirms the model's growth from a chloride, or of a silicide or an aluminide.", "Against the tabulated enthalpies of 26 whole reactions of 12 precursors (halides, carbonyls and RuO₄), for each molecule of precursor, the mean absolute error was 1.57 eV (47% of the mean size) in rev-vdW-DF2, 1.59 (47%) in r²SCAN+rVV10, 1.94 (57%) in optB88-vdW and 1.76 (52%) in RPBE. Every one was too far uphill in every method, so the methods' spread doesn't show this error. VASP repeated three of them in all but RPBE, and was a further 0.05 to 0.36 eV uphill (2% to 13% of the error). In rev-vdW-DF2, 93 differences between them of over 0.3 eV (5.1 on average) were 15% off, and 95% had the right sign. So rev-vdW-DF2 missed our pass mark (0.5 eV and 15%). For 3 that burn two precursors' ligands, the mean absolute error was 5.53 eV (8.9% of the mean size) in rev-vdW-DF2, 4.46 (7.1%) in r²SCAN+rVV10, 5.67 (9.1%) in optB88-vdW and 4.88 (7.8%) in RPBE. So rev-vdW-DF2 missed our pass mark (the same).", "Against 15 barriers of small molecules on Ru, Rh, Ir and NiAl, derived from measurements (three are those of functionals that match molecular beams, one of them RPBE), the mean absolute error was 0.41 eV (46% of the mean size) in rev-vdW-DF2, 0.50 (55%) in r²SCAN+rVV10, 0.35 (39%) in optB88-vdW and 0.16 (18%) in RPBE. On average rev-vdW-DF2 put the 7 from the gas 0.56 eV (77%) too low, the 5 splittings on the surface 0.29 eV (31%) too low and the 3 recombinations 0.28 eV (22%) too high. In rev-vdW-DF2, 29 differences between them of over 0.2 eV (0.87 on average) were 58% off, and 86% had the right sign. So rev-vdW-DF2 missed our pass mark (0.2 eV and 25%, with differences under 50% off and 85% right in sign). RPBE met it. Trends between faces are barely tested. No measured case had a halogen, a precursor or a large ligand, or was on Mo or a silicide.", "Against 9 binding energies of H, O and small molecules on Ru, Rh and Ir, derived from measurements, the mean absolute error was 0.33 eV (29% of the mean size) in rev-vdW-DF2, 0.49 (43%) in r²SCAN+rVV10, 0.33 (29%) in optB88-vdW and 0.29 (25%) in RPBE. In rev-vdW-DF2, all of them were too strong. RPBE's error is mostly that of NH₃ and two alkanes, which it binds too weakly or not at all. In rev-vdW-DF2, 7 differences between them of over 0.2 eV (0.61 on average) were 25% off, and 100% had the right sign. So rev-vdW-DF2 missed our pass mark (0.2 eV and 25%, with differences under 50% off and 85% right in sign). Trends between faces are barely tested. No measured case had a halogen, a precursor or a large ligand, or was on Mo or a compound."], "this_network": {"fragments": 85, "steps": {"with a saddle": 138, "with an estimated top": 1}, "layers": 20}, "how_steps_are_given": "Each functional's list is the reaction energy and the barrier (electronic, in eV), and log10 of the rate constant per second at 200, 300 and 400 °C. All are for the bare face, and count from reactants that lie apart, so crowding changes them. A rate is the constant times each reactant's coverage, and a landing's is for one site at its dose's pressure. The bonds and the prefactor are rev-vdW-DF2's, and the prefactor goes with the electronic barrier at 300 °C. The lists of fastest steps rank only scissions, chosen transfers and desorption, and not additions or most other reverse steps, which may be faster.", "cycle": {"simulation": "rev-vdW-DF2's at 350 °C", "outcome": "self-limited growth", "its last cycle's balance for each Rh atom, to two figures, without traces but with side reactions, which an endless supply of gas can make huge": "0.24 [Al(N(CH3)2)3]2(g) + 0.92 Al(N(CH3)2)3(g) + Rh(CH2CHCH2)(CO)2(g) → 0.012 Rh2Al5(s) + 0.96 RhAl(s) + 0.33 Al(CH2CHCH2)(N(CH3)2)2(g) + 0.62 CH3CHCH2(g) + 0.42 HN(CH3)2(g) + 2.5 CH3NCH2(g) + 0.12 C2H2(g) + 0.58 HCN(g) + 2 CO(g) + 1.3 H2(g) + 0.42 CH4(g)", "route": "One closed route along that cycle's net flows, for one unit of RhAl. Others run beside it, so its net reaction needn't be the balance. On balance this route takes up no H2.", "net": {"reaction": "Al(N(CH3)2)3(g) + Rh(CH2CHCH2)(CO)2(g) → RhAl(s) + CH3CHCH2(g) + HN(CH3)2(g) + 2 CH3NCH2(g) + 2 CO(g)", "electronic energy, and free energy at 200, 300 and 400 °C with each gas at 1 bar, in eV": {"rev-vdW-DF2": [1.65, -1.53, -2.14, -2.74], "r²SCAN+rVV10": [1.76, -1.43, -2.04, -2.63], "optB88-vdW": [1.82, -1.37, -1.97, -2.57], "RPBE": [1.0, -2.19, -2.79, -3.39]}, "agreement": "The functionals agree on the sign at 300 °C, where they differ by up to 0.82 eV, or 37% of its mean size.", "by_other_methods": {"about": "Enthalpy at 298 K, partly from measurement. The gases and the solid's free atoms are in each method, in Gaussians, with rev-vdW-DF2's vibrations. The atoms condense by their elements' measured enthalpies of sublimation (CRC Handbook, 2000), and a compound forms from its elements in rev-vdW-DF2. It has no spin–orbit coupling, whose lowering of a heavy atom would put deposition further downhill. No rate or simulation uses it. Against the tabulated enthalpies of 12 reductions of gaseous halides and oxides by H₂, the mean absolute error was 0.46 eV (20% of the mean size) in ωB97M-V, 0.55 (23%) in ωB97M(2) and 0.35 (15%) in CCSD(T). So ωB97M-V missed our pass mark (0.5 eV and 15%). On the 26 reactions by which the slabs' methods were checked, the mean absolute error was 0.72 eV (21% of the mean size) in ωB97M-V, 0.85 (25%) in ωB97M(2) and 0.32 (9.4%) in CCSD(T). On the 3 that burn ligands, the mean absolute error was 1.68 eV (2.7% of the mean size) in ωB97M-V, 1.68 (2.7%) in ωB97M(2) and 0.32 (2.1%) in CCSD(T) (on the 1 that gave a value). No scored case had Rh or Ir.", "enthalpy_at_25_°C_eV": {"CCSD(T)": 0.88, "ωB97M-V": 0.57, "ωB97M(2)": 1.18}}}, "doses": [{"dose": "Rh(CH2CHCH2)(CO)2", "sum": "Rh(CH2CHCH2)(CO)2(g) + Al* → RhAl(s) + 2/3 CH3CHCH2(g) + 1/3 CH2CCH* + 2 CO(g)", "steps": [{"step": "Rh(CH2CHCH2)(CO)2(g) → Rh(CH2CHCH2)(CO)2*", "rev-vdW-DF2": [-2.96, 0.0, 3.8, 3.7, 3.7], "r²SCAN+rVV10": [-3.33, 0.0, 3.8, 3.7, 3.7], "optB88-vdW": [-2.89, 0.0, 3.8, 3.7, 3.7], "RPBE": [-1.47, 0.0, 3.8, 3.7, 3.7]}, {"step": "Rh(CH2CHCH2)(CO)2* → Rh(CH2CHCH2)(CO)* + CO*", "times": "1/3", "rev-vdW-DF2": [-0.41, 0.28, 10.0, 10.5, 10.9], "r²SCAN+rVV10": [-0.46, 0.27, 10.1, 10.6, 11.0], "optB88-vdW": [-0.42, 0.26, 10.2, 10.7, 11.1], "RPBE": [-0.52, 0.2, 10.9, 11.3, 11.5], "bonds_at_the_saddle": "Rh–C 2.88 Å", "log10_prefactor": 13.0}, {"step": "Rh(CH2CHCH2)(CO)2* → Rh(CO)2* + CH2CHCH2*", "times": "2/3", "rev-vdW-DF2": [-0.3, 0.53, 8.6, 9.5, 10.1], "r²SCAN+rVV10": [-0.29, 0.51, 8.8, 9.6, 10.2], "optB88-vdW": [-0.26, 0.51, 8.8, 9.6, 10.2], "RPBE": [-0.15, 0.77, 6.0, 7.3, 8.3], "bonds_at_the_saddle": "Rh–C 2.81 Å", "log10_prefactor": 14.1}, {"step": "Rh(CH2CHCH2)(CO)* → Rh(CH2CHCH2)* + CO*", "times": "1/3", "rev-vdW-DF2": [0.36, 0.7, 5.4, 6.6, 7.5], "r²SCAN+rVV10": [0.35, 0.63, 6.1, 7.2, 8.0], "optB88-vdW": [0.35, 0.75, 4.8, 6.2, 7.1], "RPBE": [0.2, 0.92, 3.1, 4.7, 5.8], "bonds_at_the_saddle": "Rh–C 2.52 Å", "log10_prefactor": 12.8}, {"step": "Rh(CH2CHCH2)* → Rh(CH2CHCH)* + H*", "times": "1/3", "rev-vdW-DF2": [0.13, 0.71, 6.4, 7.5, 8.2], "r²SCAN+rVV10": [0.11, 0.67, 6.8, 7.8, 8.5], "optB88-vdW": [0.28, 0.87, 4.7, 6.1, 7.0], "RPBE": [0.54, 1.02, 3.1, 4.7, 5.8], "bonds_at_the_saddle": "C–H 1.68 Å", "log10_prefactor": 13.7}, {"step": "Rh(CH2CHCH)* → Rh* + CH2CHCH*", "times": "1/3", "rev-vdW-DF2": [0.7, 0.94, 3.5, 5.2, 6.5], "r²SCAN+rVV10": [0.66, 0.96, 3.3, 5.1, 6.3], "optB88-vdW": [0.64, 0.87, 4.3, 5.9, 7.0], "RPBE": [0.62, 0.9, 4.0, 5.6, 6.8], "bonds_at_the_saddle": "Rh–C 2.92 Å", "log10_prefactor": 13.5}, {"step": "Rh(CO)2* → Rh(CO)* + CO*", "times": "2/3", "rev-vdW-DF2": [0.37, 0.65, 6.3, 7.5, 8.4], "r²SCAN+rVV10": [0.34, 0.61, 6.8, 8.0, 8.8], "optB88-vdW": [0.32, 0.63, 6.5, 7.7, 8.5], "RPBE": [0.16, 0.62, 6.7, 7.8, 8.6], "bonds_at_the_saddle": "Rh–C 2.63 Å", "log10_prefactor": 13.3}, {"step": "CH2CHCH* → CH2CCH* + H*", "times": "1/3", "rev-vdW-DF2": [-0.43, 0.82, 5.6, 6.9, 7.9], "r²SCAN+rVV10": [-0.51, 0.85, 5.4, 6.7, 7.6], "optB88-vdW": [-0.33, 0.89, 4.9, 6.3, 7.3], "RPBE": [-0.35, 0.94, 4.4, 5.9, 7.0], "bonds_at_the_saddle": "C–H 1.49 Å", "log10_prefactor": 14.1}, {"step": "CH2CHCH2* + H* → CH3CHCH2*", "times": "2/3", "rev-vdW-DF2": [0.12, 0.78, 4.6, 6.1, 7.2], "r²SCAN+rVV10": [0.17, 0.81, 4.3, 5.9, 7.0], "optB88-vdW": [0.03, 0.81, 4.3, 5.9, 7.0], "RPBE": [-0.07, 0.76, 4.9, 6.3, 7.4], "bonds_at_the_saddle": "C–H 1.55 Å", "log10_prefactor": 13.0}, {"step": "CH3CHCH2* → CH3CHCH2(g)", "times": "2/3", "rev-vdW-DF2": [1.03, 1.03, 6.9, 8.6, 9.8], "r²SCAN+rVV10": [1.19, 1.19, 5.1, 7.2, 8.6], "optB88-vdW": [0.98, 0.98, 7.4, 9.0, 10.2], "RPBE": [0.2, 0.2, 13.0, 13.1, 13.1], "log10_prefactor": 17.7}, {"step": "Rh(CO)* → Rh* + CO*", "times": "2/3", "rev-vdW-DF2": [0.17, 0.42, 8.1, 8.8, 9.4], "r²SCAN+rVV10": [0.16, 0.38, 8.6, 9.2, 9.7], "optB88-vdW": [0.18, 0.46, 7.7, 8.5, 9.1], "RPBE": [0.15, 0.56, 6.6, 7.6, 8.4], "bonds_at_the_saddle": "Rh–C 2.50 Å", "log10_prefactor": 12.6}, {"step": "CO* → CO(g)", "times": "2", "rev-vdW-DF2": [1.88, 1.88, -3.6, -0.3, 2.0], "r²SCAN+rVV10": [2.06, 2.06, -5.5, -1.9, 0.7], "optB88-vdW": [1.81, 1.81, -2.9, 0.3, 2.5], "RPBE": [1.52, 1.52, 0.2, 2.9, 4.7], "log10_prefactor": 16.3}, {"step": "Rh* → Rh(s)", "reaction_energy_eV": {"rev-vdW-DF2": -1.04, "r²SCAN+rVV10": -1.07, "optB88-vdW": -0.93, "RPBE": -0.76}}, {"step": "2/9 Rh(s) + Al* → 1/9 Rh2Al9(s)", "times": "9/2", "reaction_energy_eV": {"rev-vdW-DF2": -0.01, "r²SCAN+rVV10": -0.07, "optB88-vdW": 0.0, "RPBE": -0.24}}, {"step": "1/7 Rh2Al9(s) → 2/7 RhAl(s) + Al*", "times": "7/2", "reaction_energy_eV": {"rev-vdW-DF2": -0.42, "r²SCAN+rVV10": -0.42, "optB88-vdW": -0.44, "RPBE": -0.2}}]}, {"dose": "Al(N(CH3)2)3", "sum": "Al(N(CH3)2)3(g) → Al* + HN(CH3)2(g) + 2 CH3NCH2(g) + 1/2 H2(g)", "steps": [{"step": "Al(N(CH3)2)3(g) → Al(N(CH3)2)3*", "rev-vdW-DF2": [-2.69, 0.0, 1.7, 3.3, 4.4], "r²SCAN+rVV10": [-2.9, 0.0, 0.6, 2.4, 3.6], "optB88-vdW": [-2.85, 0.0, 1.0, 2.7, 3.9], "RPBE": [-0.83, 0.0, 4.8, 4.8, 4.7]}, {"step": "Al(N(CH3)2)3* → Al(N(CH3)2)2* + N(CH3)2*", "rev-vdW-DF2": [-0.05, 0.59, 7.1, 8.2, 8.9], "r²SCAN+rVV10": [-0.08, 0.61, 6.8, 8.0, 8.8], "optB88-vdW": [0.08, 0.61, 6.8, 7.9, 8.8], "RPBE": [0.06, 0.45, 8.5, 9.4, 10.0], "bonds_at_the_saddle": "Al–N 3.06 Å", "log10_prefactor": 13.3}, {"step": "Al(N(CH3)2)2* → Al(N(CH3)2)* + N(CH3)2*", "rev-vdW-DF2": [0.41, 0.77, 6.1, 7.5, 8.5], "r²SCAN+rVV10": [0.31, 0.7, 6.8, 8.1, 9.0], "optB88-vdW": [0.51, 0.82, 5.6, 7.0, 8.1], "RPBE": [0.2, 0.62, 7.7, 8.8, 9.6], "bonds_at_the_saddle": "Al–N 2.64 Å", "log10_prefactor": 14.3}, {"step": "N(CH3)2* → CH3NCH2* + H*", "times": "2", "rev-vdW-DF2": [-0.07, 0.59, 7.7, 8.6, 9.3], "r²SCAN+rVV10": [-0.07, 0.58, 7.8, 8.7, 9.3], "optB88-vdW": [0.02, 0.69, 6.6, 7.7, 8.5], "RPBE": [0.06, 0.69, 6.6, 7.7, 8.5], "bonds_at_the_saddle": "C–H 1.56 Å", "log10_prefactor": 13.8}, {"step": "Al(N(CH3)2)* + H* → Al* + HN(CH3)2*", "note": "Its top is the highest of several saddles.", "rev-vdW-DF2": [0.73, 1.17, -0.1, 2.1, 3.6], "r²SCAN+rVV10": [0.88, 1.31, -1.6, 0.8, 2.5], "optB88-vdW": [0.69, 1.19, -0.3, 1.9, 3.5], "RPBE": [1.07, 1.52, -3.8, -0.9, 1.0], "bonds_at_the_saddle": "Al–N 1.95 Å, N–H 1.48 Å", "log10_prefactor": 12.4}, {"step": "HN(CH3)2* → HN(CH3)2(g)", "rev-vdW-DF2": [1.11, 1.11, 5.9, 7.8, 9.0], "r²SCAN+rVV10": [1.21, 1.21, 4.9, 6.9, 8.3], "optB88-vdW": [1.18, 1.18, 5.3, 7.2, 8.6], "RPBE": [0.36, 0.36, 13.0, 13.1, 13.1], "log10_prefactor": 17.6}, {"step": "CH3NCH2* → CH3NCH2(g)", "times": "2", "rev-vdW-DF2": [1.34, 1.34, 4.5, 6.8, 8.4], "r²SCAN+rVV10": [1.48, 1.48, 3.0, 5.6, 7.4], "optB88-vdW": [1.32, 1.32, 4.7, 7.0, 8.6], "RPBE": [0.33, 0.33, 13.0, 13.1, 13.1], "log10_prefactor": 18.5}, {"step": "2 H* → H2*", "times": "1/2", "rev-vdW-DF2": [0.47, 0.48, 7.8, 8.9, 9.7], "r²SCAN+rVV10": [0.49, 0.49, 7.6, 8.8, 9.6], "optB88-vdW": [0.45, 0.48, 8.0, 9.1, 9.9], "RPBE": [0.43, 0.45, 8.3, 9.3, 10.0], "bonds_at_the_saddle": "H–H 1.18 Å", "log10_prefactor": 13.2}, {"step": "H2* → H2(g)", "times": "1/2", "rev-vdW-DF2": [0.52, 0.52, 9.4, 10.3, 10.9], "r²SCAN+rVV10": [0.71, 0.71, 7.3, 8.5, 9.4], "optB88-vdW": [0.41, 0.41, 10.5, 11.2, 11.6], "RPBE": [0.3, 0.3, 11.7, 12.1, 12.5], "log10_prefactor": 14.8}]}, {"dose": "H2", "sum": "1/3 CH2CCH* + 1/2 H2(g) → 1/3 CH3CHCH2(g)", "steps": [{"step": "H2(g) → H2*", "times": "1/2", "rev-vdW-DF2": [-0.52, 0.0, 5.8, 5.7, 5.7], "r²SCAN+rVV10": [-0.71, 0.0, 5.8, 5.7, 5.7], "optB88-vdW": [-0.41, 0.0, 5.8, 5.7, 5.7], "RPBE": [-0.3, 0.0, 5.8, 5.7, 5.7]}, {"step": "H2* → 2 H*", "times": "1/2", "rev-vdW-DF2": [-0.47, 0.01, 13.0, 13.1, 13.1], "r²SCAN+rVV10": [-0.49, 0.0, 13.0, 13.1, 13.1], "optB88-vdW": [-0.45, 0.03, 13.0, 13.1, 13.1], "RPBE": [-0.43, 0.02, 13.0, 13.1, 13.1], "bonds_at_the_saddle": "H–H 1.18 Å", "log10_prefactor": 13.2}, {"step": "CH2CCH* + H* → CH2CHCH*", "times": "1/3", "rev-vdW-DF2": [0.43, 1.25, -0.3, 2.0, 3.7], "r²SCAN+rVV10": [0.51, 1.36, -1.5, 1.0, 2.8], "optB88-vdW": [0.33, 1.22, 0.0, 2.3, 3.9], "RPBE": [0.35, 1.29, -0.8, 1.6, 3.3], "bonds_at_the_saddle": "C–H 1.49 Å", "log10_prefactor": 13.0}, {"step": "CH2CHCH* + H* → CH2CHCH2*", "times": "1/3", "rev-vdW-DF2": [-0.54, 0.51, 7.3, 8.3, 9.0], "r²SCAN+rVV10": [-0.45, 0.56, 6.9, 7.9, 8.7], "optB88-vdW": [-0.61, 0.52, 7.3, 8.3, 9.0], "RPBE": [-0.67, 0.51, 7.3, 8.4, 9.1], "bonds_at_the_saddle": "C–H 1.65 Å", "log10_prefactor": 12.8}, {"step": "CH2CHCH2* + H* → CH3CHCH2*", "times": "1/3", "values": "as above"}, {"step": "CH3CHCH2* → CH3CHCH2(g)", "times": "1/3", "values": "as above"}]}]}, "competing_reactions": {"fastest_steps_of_each_reactant_and_ligand": {"Rh(CH2CHCH2)(CO)2*": [{"step": "Rh(CH2CHCH2)(CO)2* → Rh(CH2CHCH2)(CO)* + CO*", "values": "as above"}, {"step": "Rh(CH2CHCH2)(CO)2* → Rh(CO)2* + CH2CHCH2*", "values": "as above"}, {"step": "Rh(CH2CHCH2)(CO)2* + H* → Rh(CO)2* + CH3CHCH2*", "note": "Its top is the highest of several saddles.", "rev-vdW-DF2": [-0.18, 0.76, 4.7, 6.1, 7.1], "r²SCAN+rVV10": [-0.12, 0.84, 3.9, 5.4, 6.5], "optB88-vdW": [-0.23, 0.78, 4.5, 6.0, 7.0], "RPBE": [-0.22, 0.97, 2.5, 4.3, 5.6], "bonds_at_the_saddle": "Rh–C 2.26 Å, C–H 1.65 Å", "log10_prefactor": 12.8}, {"step": "Rh(CH2CHCH2)(CO)2* → Rh(CH2CHCH2)(CO)2(g)", "rev-vdW-DF2": [2.96, 2.96, -12.1, -6.8, -3.1], "r²SCAN+rVV10": [3.33, 3.33, -16.1, -10.0, -5.8], "optB88-vdW": [2.89, 2.89, -11.4, -6.2, -2.6], "RPBE": [1.47, 1.47, 3.7, 6.3, 8.1], "log10_prefactor": 19.2}], "Al(N(CH3)2)3*": [{"step": "Al(N(CH3)2)3* → Al(N(CH3)2)2* + N(CH3)2*", "values": "as above"}, {"step": "Al(N(CH3)2)3* → Al(N(CH3)2)3(g)", "rev-vdW-DF2": [2.69, 2.69, -9.0, -4.1, -0.7], "r²SCAN+rVV10": [2.9, 2.9, -11.2, -6.0, -2.3], "optB88-vdW": [2.85, 2.85, -10.7, -5.5, -1.9], "RPBE": [0.83, 0.83, 10.8, 12.2, 13.1], "log10_prefactor": 19.5}], "H2*": [{"step": "H2* → 2 H*", "values": "as above"}, {"step": "H2* → H2(g)", "values": "as above"}], "CH2CHCH2*": [{"step": "CH2CHCH2* → CH2CHCH* + H*", "rev-vdW-DF2": [0.54, 1.05, 3.1, 4.8, 6.0], "r²SCAN+rVV10": [0.45, 1.0, 3.7, 5.3, 6.4], "optB88-vdW": [0.61, 1.13, 2.3, 4.1, 5.4], "RPBE": [0.67, 1.18, 1.8, 3.7, 5.1], "bonds_at_the_saddle": "C–H 1.65 Å", "log10_prefactor": 14.1}], "CO*": [{"step": "CO* → CO(g)", "values": "as above"}, {"step": "CO* → C* + O*", "rev-vdW-DF2": [1.41, 2.69, -16.0, -11.1, -7.7], "r²SCAN+rVV10": [1.41, 2.88, -17.9, -12.7, -9.0], "optB88-vdW": [1.26, 2.67, -15.8, -10.9, -7.5], "RPBE": [1.98, 3.08, -20.1, -14.5, -10.6], "bonds_at_the_saddle": "C–O 1.78 Å", "log10_prefactor": 12.6}], "N(CH3)2*": [{"step": "N(CH3)2* → CH3NCH2* + H*", "values": "as above"}]}, "the_precursor_alone": {"about": "One dose and purge of the precursor on the clean face at 400 °C, in rev-vdW-DF2's simulation.", "gases_given_off_less_taken_up_per_nm2": {"CO(g)": 9.9, "H2(g)": 5.1, "Rh(CH2CHCH2)(CO)2(g)": -5.0, "C2H2(g)": 0.96, "CH3CHCH2(g)": 0.77}, "left_on_each_nm2": {"CH2CCH*": 2.7, "C2*": 1.3, "Rh*": 0.51}, "one_of_its_routes": "Rh(CH2CHCH2)(CO)2(g) → Rh(s) + CH2CCH* + 2 CO(g) + H2(g)", "steps": [{"step": "Rh(CH2CHCH2)(CO)2(g) → Rh(CH2CHCH2)(CO)2*", "values": "as above"}, {"step": "Rh(CH2CHCH2)(CO)2* → Rh(CO)2* + CH2CHCH2*", "values": "as above"}, {"step": "Rh(CO)2* → Rh(CO)* + CO*", "values": "as above"}, {"step": "CH2CHCH2* → CH2CHCH* + H*", "values": "as above"}, {"step": "CH2CHCH* → CH2CCH* + H*", "values": "as above"}, {"step": "Rh(CO)* → Rh* + CO*", "values": "as above"}, {"step": "CO* → CO(g)", "times": "2", "values": "as above"}, {"step": "2 H* → H2*", "values": "as above"}, {"step": "H2* → H2(g)", "values": "as above"}, {"step": "Rh* → Rh(s)", "values": "as above"}]}, "by_thermodynamics": {"about": "Each reactant's most favourable overall reaction by itself or with the film, whatever its rate, among the calculated solids and this network's gases, by rev-vdW-DF2's free energy at 300 °C.", "Rh(CH2CHCH2)(CO)2": {"reaction": "4/3 RhAl(s) + Rh(CH2CHCH2)(CO)2(g) → 2/3 Al2O3(s) + 7/3 Rh(s) + 15/4 C(s) + 5/4 CH4(g)", "electronic energy, and free energy at 200, 300 and 400 °C with each gas at 1 bar, in eV": {"rev-vdW-DF2": [-6.98, -6.38, -6.26, -6.13], "r²SCAN+rVV10": [-7.45, -6.85, -6.73, -6.6], "optB88-vdW": [-7.31, -6.71, -6.59, -6.46], "RPBE": [-4.57, -3.97, -3.85, -3.72]}, "agreement": "The functionals agree on the sign at 300 °C, where they differ by up to 2.88 eV, or 49% of its mean size."}, "Al(N(CH3)2)3": {"reaction": "4 RhAl(s) + [Al(N(CH3)2)3]2(g) → 6 AlN(s) + 4 Rh(s) + 3 C(s) + 9 CH4(g)", "electronic energy, and free energy at 200, 300 and 400 °C with each gas at 1 bar, in eV": {"rev-vdW-DF2": [-10.12, -15.53, -16.48, -17.41], "r²SCAN+rVV10": [-10.77, -16.17, -17.12, -18.06], "optB88-vdW": [-11.02, -16.42, -17.38, -18.31], "RPBE": [-9.38, -14.78, -15.74, -16.67]}, "agreement": "The functionals agree on the sign at 300 °C, where they differ by up to 1.64 eV, or 10% of its mean size."}, "H2": "none"}, "decomposition_in_the_gas": {"method": "Single points in Gaussian bases in our DFT code, on PBE0-D3(BJ) structures, for the single steps that a search with the learned potential OrbMol-v2 found likeliest. Saddles have transition-state theory's rates, and bonds that break without one a ceiling, from rejoining at every collision. The rates are for 10 Pa of the vapour in 100 Pa of N2, and are forward ones alone, so less is lost where the products rejoin. Surfaces, chains and routes of several steps aren't counted, and can be far faster. Against 5 measured rates of silanes' and aluminium alkyls' eliminations at high pressure, the rates were off by a mean factor of 18.1 in ωB97M-V, 19.8 in PBE0-D3(BJ) and 86.0 in r²SCAN-D4. As free-energy barriers, in ωB97M-V, 8 differences between them of over 0.2 eV (0.68 on average) were 29% off, and 100% had the right sign. So ωB97M-V missed our pass mark (tenfold, with differences under 50% off and 85% right in sign). No transition metal's rate was checked, nor the slowing at low pressure. These rates aren't in the simulation.", "Rh(CH2CHCH2)(CO)2": {"fastest_at_400_°C": "Rh(CH2CHCH2)(CO)2 → Rh(CH2CHCH2)(CO) + CO", "log10 of a ceiling on the calculated channels' forward rate per second at 200, 300 and 400 °C": {"ωB97M-V": [-1.3, 1.8, 3.7], "PBE0-D3(BJ)": [-3.8, 0.0, 2.5], "r²SCAN-D4": [-5.3, -1.3, 1.5], "ωB97M(2)": [-3.3, 0.4, 2.8], "CCSD(T)": [-2.2, 1.2, 3.3]}}, "Al(N(CH3)2)3": {"fastest_at_400_°C": "Al(N(CH3)2)3 → AlH(N(CH3)2)2 + CH3NCH2", "doubts": ["These are the rates of the route through single Al(N(CH3)2)3 alone, and neither the vapour's rate nor a ceiling on it: at 300 °C it's mostly oligomers, which may decompose far faster by themselves.", "Some of these results are doubtful; see the notes after them."], "log10 of the calculated channels' forward rate per second at 200, 300 and 400 °C": {"ωB97M-V": [-10.5, -5.0, -1.2], "PBE0-D3(BJ)": [-9.6, -4.3, -0.5], "r²SCAN-D4": [-8.3, -3.2, 0.4], "ωB97M(2)": [-10.5, -5.0, -1.2], "CCSD(T)": [-10.8, -5.3, -1.4]}, "notes_on_the_results": {"doubts": ["The splitting of Al2(N(CH3)2)6 isn't counted as decomposition. In ωB97M-V, under 0.1% of the formula units in 10 Pa are single Al(N(CH3)2)3 at 100 °C, and 16.8% at 400 °C. The total lacks their reactions with each other, and the oligomers' own channels."]}}, "H2": {"fastest_at_400_°C": "H2 → 2 H", "log10 of a ceiling on the calculated channels' forward rate per second at 200, 300 and 400 °C": {"ωB97M-V": [-39.8, -31.6, -25.8], "PBE0-D3(BJ)": [-38.0, -30.1, -24.5], "r²SCAN-D4": [-39.4, -31.3, -25.6], "ωB97M(2)": [-39.8, -31.6, -25.8], "CCSD(T)": [-40.2, -31.9, -26.1]}}}}, "simulated_growth": {"about": "Simulated every 25 °C. Growth is the metal's atoms a nm² in the last cycle, and counts from 0.15. It's unlimited, as in chemical vapour deposition, if it's over 30 or if a dose of the precursor by itself still deposits over a quarter as much after 200 to 1,900 s of it, on the shared steps, which lack any traps or routes that this cycle's add. That deposit may then still be changing, by tenfold or more. What one reactant deposits otherwise is named at about that share, and etching is a net loss of the metal. Such rates assume an endless supply of gas. Self-limited growth needn't be saturated, since the cycle may clear the residues that stop a reactant by itself. A window is where growth is self-limited, the metal's share of the deposit is within 9 at.% of the film's, the precursor doesn't go on depositing with its residues, and no foreign solid is named. One is named only if it's favoured at the end of every dose (in unlimited growth, of the precursor's), among the elements and the incomplete set of compounds, nearly all binary, that were calculated. The face also has to hold over one atom a nm² of each of its foreign elements, even if only in whole ligands, so a solid may be favoured within a window too. Of several, the one that gains most for each of its atoms is named, though another may be more stable. Where the cycles swing, and no solid passes that test in all of them, one that passes it in over half of them is named. Wherever growth passed those tests as self-limited, up to five cycles were also run with the precursor's dose 100 times as long, and likewise with that of any co-reactant with Al or Zn. The precursor's part of a deposit is its metal, and that co-reactant's is all the rest. Unless that part was then under 4.5 atoms a nm², or under 7.5 times the usual growth, whole runs followed with the dose 10 and 100 times as long, and one that swings gives its mean. A rise from one length to the next is steep if each usual dose's length adds over 0.15 atoms a nm², and over a quarter of the usual growth. Growth doesn't count as self-limited where that part passes 45 atoms a nm² (80 for the precursor on a metal, with a co-reactant of Si or B, or with one of Al or Zn where the precursor alone deposits under 0.15) with or after a steep rise, even if it then levels off. Where the hundredfold dose gave under 45, but over 13.5 and over 22.5 times the usual growth, a dose 1,000 times as long was run too, which counts only if its own rise is steep. All those runs start from the clean face, which a longer dose can poison sooner, so a rise can be missed. The amounts are given up to 400 °C, and not for the further runs. All four functionals put every checked deposition from a halide, a carbonyl or RuO4 too far uphill, by about half of its enthalpy's mean size, so a lack of growth, or etching, may be false even where they agree.", "doubt": "The precursor's carbon has no sink in the model's main runs, so any that stays shuts the face, and limits the growth by assumption. A lack of deposition by the precursor alone, or a window's upper end, is therefore no sign that it's stable. In the other limit, if its carbon can also become graphite with no barrier, which may be too easy, the precursor alone first goes on depositing at 375 °C in rev-vdW-DF2. Only bare C atoms and chains become graphite, so any other fragments can jam the face, and delay that by over 100 K. Growth counts as self-limited at 375 to 400 °C in optB88-vdW, but may not be saturated, since at up to 100 K less the deposit rises steeply with a longer dose. At 225 and 375 °C in rev-vdW-DF2; 75 °C in optB88-vdW the cycles don't settle, but swing, and their mean is given. Such swings need the model's uniform layer, and may not be real. In rev-vdW-DF2 at 400 °C a dose converts or removes nearly all of the main solid in the one layer within reach, so with a deeper reach it might go on.", "rev-vdW-DF2": {"outcomes": {"50 °C": "no growth of RhAl, with solid Al2O3 favoured", "75 °C": "no growth of RhAl", "100 to 200 °C": "self-limited growth, with solid AlN favoured", "225 °C": "self-limited growth", "250 to 325 °C": "self-limited growth, off the film's composition", "350 °C": "self-limited growth", "375 °C": "self-limited growth, off the film's composition", "400 to 475 °C": "growth, off the film's composition; a dose converts or removes nearly all of the main solid within reach, so the amounts may depend on that assumed depth; the co-reactant by itself, from the clean face, goes on depositing its own metal", "500 °C": "the cycles deposit an excess of the co-reactant's metal, off the film's composition; a dose converts or removes nearly all of the main solid within reach, so the amounts may depend on that assumed depth; the co-reactant by itself, from the clean face, goes on depositing its own metal", "525 to 550 °C": "growth; the co-reactant by itself, from the clean face, goes on depositing its own metal", "575 to 600 °C": "self-limited growth", "625 °C": "growth, off the film's composition; the co-reactant by itself, from the clean face, goes on depositing its own metal", "650 °C": "growth, off the film's composition; a dose converts or removes nearly all of the main solid within reach, so the amounts may depend on that assumed depth; the co-reactant by itself, from the clean face, goes on depositing its own metal"}, "°C": [100, 150, 200, 250, 300, 350, 400], "Rh in a cycle": [0.22, 0.63, 4.8, 7.7, 6.5, 8.7, 8.6], "Al in a cycle": [0.22, 0.63, 4.8, 1.7, 1.4, 9.3, 21], "Rh from the precursor alone, with no sink for its carbon": [0, 0, 0, 0, 0, 0.023, 0.025], "Rh from the precursor alone, if its residues can form solids, and its carbon graphite, with no barrier": [0, 0, 0, 0, 0, 0.028, 5.0], "atoms from Al(N(CH3)2)3 alone, in one dose after a long exposure of the clean face": [0, 0, 0, 0.0082, 0.05, 0.55, 3.9], "atoms a nm² in a cycle with longer doses of Al(N(CH3)2)3": {"375 °C": {"times as long": [1, 10, 100], "Rh": [7.9, 8.2, 8.9], "Al": [13, 24, 140]}}, "where_the_layer_swings_from_cycle_to_cycle_so_that_the_last_ones'_mean_is_given": "125, 225, 375 to 500, 550 and 625 to 650 °C", "C left in broken ligands by its first dose": [0.21, 5.2, 6.9, 12, 12, 12, 11], "at_75_°C_where_the_cycles_give_no_growth": {"left_on_each_nm2": {"CH3NC*": 4.0, "Al(N(CH3)2)2*": 1.6, "Al(N(CH3)2)*": 0.64, "H*": 0.54}}}, "r²SCAN+rVV10": {"outcomes": {"50 °C": "no growth of RhAl, with solid Al2O3 favoured", "75 °C": "self-limited growth, off the film's composition, with solid Al2O3 favoured", "100 °C": "no growth of RhAl", "125 to 150 °C": "self-limited growth, with solid AlN favoured", "175 °C": "no growth of RhAl, with solid AlN favoured", "200 to 225 °C": "self-limited growth, with solid AlN favoured", "250 °C": "self-limited growth, with solid C favoured", "275 to 375 °C": "self-limited growth, off the film's composition", "400 to 425 °C": "self-limited growth", "450 °C": "growth, off the film's composition; the co-reactant by itself, from the clean face, goes on depositing its own metal", "475 to 550 °C": "growth, off the film's composition; a dose converts or removes nearly all of the main solid within reach, so the amounts may depend on that assumed depth; the co-reactant by itself, from the clean face, goes on depositing its own metal", "575 to 650 °C": "self-limited growth, off the film's composition; a dose converts or removes nearly all of the main solid within reach, so the amounts may depend on that assumed depth"}, "°C": [100, 150, 200, 250, 300, 350, 400], "Rh in a cycle": [0.048, 0.21, 0.29, 6.6, 8.7, 7.2, 5.8], "Al in a cycle": [0.013, 0.21, 0.29, 6.6, 1.7, 1.4, 4.5], "Rh from the precursor alone, with no sink for its carbon": [0.0062, 0.011, 0.0088, 0, 0, 0, 0.0093], "Rh from the precursor alone, if its residues can form solids, and its carbon graphite, with no barrier": [0.0062, 0.011, 0.0088, 0, 0, 0, 0.014], "atoms from Al(N(CH3)2)3 alone, in one dose after a long exposure of the clean face": [0, 0, 0, 0, 0.0086, 0.032, 0.31], "atoms a nm² in a cycle with longer doses of Rh(CH2CHCH2)(CO)2": {"200 °C": {"times as long": [1, 10, 100], "Rh": [0.29, 3.9, 9.6], "Al": [0.29, 3.9, 5.5]}}, "earlier_cycles_that_did_grow_where_the_last_doesn't,_if_ten_or_more": {"100 °C": 27, "175 °C": 63}, "where_the_layer_swings_from_cycle_to_cycle_so_that_the_last_ones'_mean_is_given": "425 to 500 and 550 to 650 °C", "C left in broken ligands by its first dose": [0.45, 4.3, 4.7, 9.2, 12, 12, 12], "at_50_°C_where_the_cycles_give_no_growth": {"left_on_each_nm2": {"H*": 5.9, "Rh(CO)2*": 3.5, "AlH(N(CH3)2)2*": 1.8, "Al(N(CH3)2)2*": 0.13}, "most_limiting_step": "Rh(CO)* → Rh* + CO*, in the dose and purge of Al(N(CH3)2)3. Its barrier on the bare face is 0.38 eV. Made ten times faster both ways, it raises the growth a few cycles later from 0.0061 to 0.024, the most of 6 tried that pile up no residue. Over the last 20 of 200 more cycles the mean growth is 0.024 with that haste, and 0.0061 without. It makes a bare adatom, which real growth may not need."}}, "optB88-vdW": {"outcomes": {"50 °C": "no growth of RhAl, with solid Al2O3 favoured", "75 to 100 °C": "no growth of RhAl", "125 °C": "self-limited growth", "150 °C": "self-limited growth, with solid C favoured", "175 to 200 °C": "self-limited growth, with solid AlN favoured", "225 °C": "self-limited growth, with solid C favoured", "250 to 325 °C": "self-limited growth, off the film's composition", "350 °C": "growth, off the film's composition; the deposit rises steeply with a longer dose of Al(N(CH3)2)3, to several layers", "375 to 400 °C": "self-limited growth, off the film's composition; a dose converts or removes nearly all of the main solid within reach, so the amounts may depend on that assumed depth", "425 to 450 °C": "growth, off the film's composition; a dose converts or removes nearly all of the main solid within reach, so the amounts may depend on that assumed depth; the co-reactant by itself, from the clean face, goes on depositing its own metal", "475 °C": "self-limited growth, off the film's composition; a dose converts or removes nearly all of the main solid within reach, so the amounts may depend on that assumed depth", "500 to 650 °C": "self-limited growth"}, "°C": [100, 150, 200, 250, 300, 350, 400], "Rh in a cycle": [0.15, 0.44, 5.6, 8.9, 7.1, 5.8, 8.9], "Al in a cycle": [0.16, 0.44, 5.6, 1.7, 1.6, 2.4, 25], "Rh from the precursor alone, with no sink for its carbon": [0, 0, 0, 0, 0, 0.026, 0.028], "Rh from the precursor alone, if its residues can form solids, and its carbon graphite, with no barrier": [0, 0, 0, 0, 0, 0.029, 5.5], "atoms from Al(N(CH3)2)3 alone, in one dose after a long exposure of the clean face": [0, 0, 0, 0.023, 0.025, 0.23, 1.6], "atoms a nm² in a cycle with longer doses of Al(N(CH3)2)3": {"350 °C": {"times as long": [1, 10, 100], "Rh": [5.8, 9.3, 9.5], "Al": [2.4, 24, 50]}, "375 °C": {"times as long": [1, 10, 100], "Rh": [9.0, 8.7, 9.2], "Al": [17, 25, 89]}, "400 °C": {"times as long": [1, 10, 100], "Rh": [8.9, 9.1, 9.1], "Al": [25, 45, 180]}}, "earlier_cycles_that_did_grow_where_the_last_doesn't,_if_ten_or_more": {"100 °C": 10}, "where_the_layer_swings_from_cycle_to_cycle_so_that_the_last_ones'_mean_is_given": "75 and 375 to 475 °C", "C left in broken ligands by its first dose": [0.0087, 6.9, 8.9, 12, 12, 12, 9.8], "at_100_°C_where_the_cycles_give_no_growth": {"left_on_each_nm2": {"CH3NC*": 3.5, "Al(N(CH3)2)2*": 1.8, "CH2CCH*": 0.44, "Al(N(CH3)2)*": 0.11}, "most_limiting_step": "CO* → CO(g), in the dose and purge of Rh(CH2CHCH2)(CO)2. Its barrier on the bare face is 1.81 eV. Made ten times faster both ways, it raises the growth a few cycles later from 0.15 to 0.23, the most of 16 tried that pile up no residue. Over the last 20 of 200 more cycles the mean growth is 0.24 with that haste, and 0.15 without."}}, "RPBE": {"outcomes": {"50 to 150 °C": "no growth of RhAl", "175 °C": "self-limited growth, off the film's composition", "200 to 250 °C": "self-limited growth, off the film's composition, with solid C favoured", "275 to 325 °C": "self-limited growth, off the film's composition", "350 to 375 °C": "self-limited growth, off the film's composition, with solid C favoured", "400 to 475 °C": "self-limited growth", "500 to 650 °C": "self-limited growth, off the film's composition"}, "°C": [100, 150, 200, 250, 300, 350, 400], "Rh in a cycle": [0.088, 0.085, 0.91, 4.5, 4.9, 5.1, 6.1], "Al in a cycle": [0, 0, 0, 0, 0, 0.38, 4.8], "Rh from the precursor alone, with no sink for its carbon": [0, 0, 0, 0, 0, 0.014, 0.011], "Rh from the precursor alone, if its residues can form solids, and its carbon graphite, with no barrier": [0, 0, 0, 0, 0, 0.24, 7.1], "still_changing_in_the_last_cycle": "100 °C", "earlier_cycles_that_did_grow_where_the_last_doesn't,_if_ten_or_more": {"100 °C": 79}, "C left in broken ligands by its first dose": [0.091, 6.6, 12, 12, 12, 12, 9.8], "at_150_°C_where_the_cycles_give_no_growth": {"left_on_each_nm2": {"Al(N(CH3)2)*": 4.4, "CH2CCH*": 3.8, "Rh*": 0.41, "CH3NC*": 0.079}, "most_limiting_step": "H2* → H2(g), in the dose and purge of Rh(CH2CHCH2)(CO)2. Its barrier on the bare face is 0.30 eV. Made ten times faster both ways, it raises the growth a few cycles later from 0.085 to 0.15, the most of 6 tried that pile up no residue. Over the last 20 of 200 more cycles the mean growth is 0.16 with that haste, and 0.086 without."}}, "rev-vdW-DF2, if every adsorbate crowds every other": {"50 °C": "no growth of RhAl, with solid Al2O3 favoured", "75 to 125 °C": "self-limited growth, off the film's composition, with solid Al2O3 favoured", "150 °C": "self-limited growth, off the film's composition", "175 to 200 °C": "self-limited growth, off the film's composition, with solid C favoured", "225 to 350 °C": "self-limited growth, off the film's composition", "375 to 425 °C": "self-limited growth", "450 to 600 °C": "unlimited growth, with solid C favoured", "625 to 650 °C": "unlimited growth, off the film's composition, with solid C favoured"}}, "one_simulated_cycle": {"about": "Cycle 98 of rev-vdW-DF2's simulation at 350 °C, on each nm². Only the largest amounts are given.", "doses": [{"dose": "Rh(CH2CHCH2)(CO)2", "gases_given_off_less_taken_up": {"CO(g)": 18, "Rh(CH2CHCH2)(CO)2(g)": -8.7, "H2(g)": 3.2, "CH3CHCH2(g)": 1.7, "C2H2(g)": 0.13}, "left_after_its_purge": {"CH2CCH*": 4.0, "Al(CH2CHCH2)*": 2.9}, "change_in_solids": {"RhAl(s)": 9.0, "Rh2Al5(s)": -0.087}}, {"dose": "Al(N(CH3)2)3", "gases_given_off_less_taken_up": {"CH3NCH2(g)": 22, "H2(g)": 13, "Al(N(CH3)2)3(g)": -8.1, "Al(CH2CHCH2)(N(CH3)2)2(g)": 2.9, "HN(CH3)2(g)": 2.9, "[Al(N(CH3)2)3]2(g)": -2.1, "HCN(g)": 1.5}, "left_after_its_purge": {"Al*": 7.2, "Al(N(CH3)2)*": 4.4, "CH2CCH*": 3.7, "C2*": 0.23}, "change_in_solids": {"RhAl(s)": -0.28, "Rh2Al5(s)": 0.089}}, {"dose": "H2", "gases_given_off_less_taken_up": {"H2(g)": -4.7, "CH3CHCH2(g)": 3.7, "CH4(g)": 3.6, "HCN(g)": 3.6, "HN(CH3)2(g)": 0.79, "C2H4(g)": 0.24, "CH3NCH2(g)": 0.02}, "left_after_its_purge": {"Al*": 11}, "change_in_solids": {"RhAl(s)": -0.28, "Rh2Al5(s)": 0.1}}]}, "simulated_window_up_to_400_°C": {"rev-vdW-DF2": "225 and 350 °C", "optB88-vdW": "125 °C", "RPBE": "400 °C", "rev-vdW-DF2, if every adsorbate crowds every other": "375 to 400 °C", "what the precursor's own deposition leaves of each window if its carbon can also become graphite with no barrier": {"rev-vdW-DF2": "225 and 350 °C", "optB88-vdW": "125 °C", "RPBE": "none"}, "caveat": "Within rev-vdW-DF2's window, a long dose of the precursor by itself favours solid C. It might go on decomposing on that solid, which the model can't show, so a real window may end far lower.", "solids_within_a_cycle": "At 350 °C rev-vdW-DF2 favours solid C after Rh(CH2CHCH2)(CO)2, by 1.91 eV an atom; and C after Al(N(CH3)2)3, by 1.48 eV an atom. The model keeps such atoms on top, for another dose to remove, so a real film may be less pure, or that solid.", "self-limited growth, without the window's other conditions": {"rev-vdW-DF2": "100 to 375 °C", "optB88-vdW": "125 to 325 and 375 to 400 °C", "RPBE": "175 to 400 °C"}}}